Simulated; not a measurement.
{"material": "amorphous Al₈₀Mg₁₄Zr₆ oxide", "nominal_atomic_percent": {"Al": 32.52, "Mg": 5.69, "O": 59.35, "Zr": 2.44}, "how_its_cells_were_made": "The learned potential PET-MAD-S 1.6 cooled 6 melts of about 98 atoms (starting temperature 3000 to 3300 K) at 66 to 73 K/ps, with its pressure corrected to DFT's, to 45% of their starting temperature, and then to 300 K in a few ps. VASP, in r²SCAN+rVV10 without spin, then relaxed each glass's atoms and volume at 0 K. Springs kept the hot anions from pairing. So fast a quench leaves more disorder than a real glass has, and the composition may really crystallise or unmix.", "cell": "Number 1 of 6. One cell's values scatter about the glass's.", "atoms_in_the_cell": {"Al": 32, "Mg": 6, "O": 58, "Zr": 2}, "structure": {"method": "A learned potential's quench, last relaxed in r²SCAN+rVV10 by our DFT code.", "cubic_cell_side_angstrom": 10.191, "positions_angstrom": {"Al": [[1.05, 4.1, 6.12], [1.31, 5.77, 9.08], [7.77, 8.8, 10.16], [10.1, 7.7, 1.18], [8.29, 0.98, 8.64], [7.27, 9.37, 3.19], [5.53, 7.61, 2.22], [7.53, 0.43, 6.14], [5.4, 4.4, 2.0], [2.79, 8.72, 7.21], [8.73, 5.36, 7.41], [3.26, 1.09, 3.0], [10.07, 3.95, 1.26], [6.76, 6.81, 8.18], [7.34, 4.01, 9.9], [5.96, 0.57, 1.0], [2.5, 4.23, 3.1], [2.94, 7.91, 10.1], [4.11, 0.55, 5.89], [3.25, 2.99, 7.64], [7.85, 6.24, 2.13], [9.99, 5.57, 3.8], [6.06, 1.9, 3.92], [0.5, 2.25, 3.61], [5.41, 9.46, 8.33], [3.82, 5.83, 7.65], [2.12, 6.34, 5.23], [3.19, 8.38, 3.01], [0.67, 2.88, 8.58], [3.46, 0.97, 10.13], [0.61, 9.84, 9.48], [9.67, 8.06, 7.46]], "Mg": [[3.91, 4.21, 10.03], [9.08, 0.74, 1.53], [6.15, 3.08, 7.31], [6.79, 4.78, 4.62], [8.73, 2.88, 6.04], [0.73, 0.54, 6.45]], "O": [[0.76, 4.18, 9.89], [6.09, 6.0, 1.7], [10.13, 9.4, 0.86], [9.98, 7.16, 2.86], [4.77, 8.48, 3.69], [8.32, 5.23, 3.52], [1.25, 7.15, 0.18], [2.29, 9.87, 10.17], [6.98, 1.97, 5.41], [2.08, 7.49, 3.97], [6.83, 0.25, 7.72], [10.18, 3.42, 4.8], [4.24, 1.19, 1.56], [10.14, 6.42, 8.1], [7.6, 2.68, 8.75], [9.02, 1.08, 6.85], [2.89, 2.49, 9.37], [7.67, 0.47, 0.16], [9.86, 3.9, 7.41], [4.86, 9.26, 6.55], [5.06, 0.47, 9.61], [6.37, 9.01, 1.44], [5.32, 6.03, 4.59], [5.89, 3.53, 3.41], [2.56, 4.66, 4.82], [9.0, 9.16, 8.78], [9.93, 2.36, 2.02], [6.45, 8.21, 9.13], [3.82, 7.79, 1.46], [4.43, 1.92, 6.9], [7.04, 9.47, 4.97], [8.46, 4.57, 0.99], [2.17, 4.72, 7.51], [1.13, 9.0, 7.96], [0.85, 4.74, 2.55], [0.43, 5.82, 5.44], [7.55, 4.42, 6.35], [5.36, 6.65, 7.2], [8.43, 7.33, 0.76], [5.77, 3.67, 0.45], [3.65, 4.52, 1.85], [3.15, 6.1, 9.34], [2.88, 7.05, 6.61], [2.22, 2.48, 3.19], [7.1, 7.57, 3.3], [0.41, 0.81, 4.52], [2.53, 10.01, 6.03], [4.57, 4.21, 8.01], [8.95, 9.69, 3.02], [10.01, 8.68, 5.8], [1.6, 2.4, 7.03], [6.76, 0.93, 2.64], [3.79, 8.55, 8.66], [2.27, 9.84, 2.98], [10.15, 1.36, 9.22], [8.02, 7.13, 6.95], [7.51, 5.38, 8.81], [4.48, 1.13, 4.28]], "Zr": [[5.88, 7.67, 5.34], [0.39, 9.05, 3.99]]}}, "density": {"method": "The volume that VASP's r²SCAN+rVV10 gave after the learned potential's quench.", "known_error": "It was 4% from the measured density (root mean square) in 45 oxide glasses and dense films.", "g_per_cm3": 3.33}, "thermal_conductivity": {"method": "Calculated by the harmonic theory of Allen and Feldman, in r²SCAN+rVV10 without spin, by our plane-wave PAW DFT code. That relaxed the cell's atoms again at its volume, to 0.003 eV/Å, and found its force constants by perturbation theory, at 500 eV and Γ. They were interpolated to 4×4×4 wavevectors, with the long-ranged forces of the Born charges. A mode's diffusivity sums its couplings to the others by the heat flux, and we gave that sum's delta function a Gaussian's standard deviation of 1.5 meV, which is four spacings of the lower half of the modes. The modes have Bose–Einstein statistics, and the structure is frozen at every temperature. Anharmonicity, the long free paths of sound waves, any electrons' heat and a film's interfaces are left out.", "known_error": "It usually reads low, and it failed its check on films. For about 55 bulk oxide glasses at room temperature, it gave a median 0.8 of the measured value, and 0.65 to 1.1 for eight in ten. About a quarter of those were measured as diffusivities, which we multiplied by our own heat capacities. For 19 oxide and nitride films the median was 0.8 too, but that range was 0.5 to 1.6, and it predicted the changes between one laboratory's films no better than assuming none. In–Zn and In–Ga–Zn oxides read 0.45 to 0.75, and no oxide of Hf or Zr could be checked. Other temperatures are nearly unchecked, and the cold values can be much lower still, as Si₃N₄'s was at 100 K.", "at_300_k_w_per_m_k": 1.51, "along_x_y_and_z_at_300_k_w_per_m_k": [1.55, 1.5, 1.48], "by_temperature_w_per_m_k": {"100 K": 0.566, "150 K": 0.912, "200 K": 1.18, "250 K": 1.37, "300 K": 1.51, "400 K": 1.69, "500 K": 1.8, "600 K": 1.86}}, "dielectric_response": {"method": "Perturbation theory in r²SCAN+rVV10 by our DFT code, on a shifted 2×2×2 mesh, with the ions' part from the harmonic modes at Γ. One soft mode can dominate that part in a cell.", "known_error": "These weren't themselves checked against measurements. In 356 oxide cells both constants were a median 2% above those of a method in VASP, whose static constant erred by about 25% against measured oxides. That one was 1.6 to 1.8 times too high for five of nine films with much La or Zr, and only 0.4 to 0.6 of the four highest measured constants, those of Nb₂O₅, SrTa₂O₆, LaLuO₃ and a bismuth borate.", "electronic_dielectric_constant": 2.93, "static_dielectric_constant": 9.35, "mean_born_charges_e": {"Al": 2.75, "Mg": 2.03, "O": -1.88, "Zr": 4.38}}, "run_times": ["r²SCAN+rVV10 relaxation, perturbation theory with a field and Allen–Feldman sums in our DFT code (98 atoms): 375 s on 16 vCPUs (AMD EPYC)."]}